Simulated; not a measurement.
{"formula": "ScPt12Sn3", "space_group": "P4/mmm", "property": "relaxed structure and formation energy", "method": {"name": "r²SCAN", "program": "our DFT code", "known_error": "On alloys and other crystals with few anions or none in our tests, it missed measured formation enthalpies by 0.05 eV per atom and volumes by 1.5% on average. Its competing phases and elements may have used any of our builds. Put on one zero, their energies agreed within 0.13 meV per atom in nine of ten, but about one magnetic run in fifty ended in another state."}, "notes": ["A learned potential took the relaxation's first steps, and DFT finished it. No distortion of lower symmetry was looked for, except any that an order of spins or orbitals brings, so the crystal may be unstable against one.", "The values with spin–orbit coupling rest on a further run, with no atom moved. All the others leave it out. In our tests on six compounds, our DFT code and VASP differed by 0.01 eV per atom on average in the coupling's effect on the formation energy.", "The hull is built from a list of measured and predicted phases of these elements, in the same method. Most of those were relaxed by a learned potential and then loosely by DFT, which in a few left the potential's cell as it was.", "In our tests the cohesive energies of 22 transition metals missed by 0.4 eV per atom on average, and a compound carries its elements' errors in proportion.", "The states at the Fermi level are averaged over about 0.1 eV.", "A label such as Pt1 counts that element's sites, in the structure's order.", "The formation energy is relative to hcp Sc (ferromagnetic in r²SCAN, unlike the real metal; the moments lower that metal by about 40 meV per Sc atom), fcc Pt and grey Sn.", "Our list of phases has no other structure of this formula, so none was compared.", "r²SCAN puts grey tin, the reference for Sn, about 0.1 eV per atom too far below white tin, the metal (against the real difference in Mehl et al., arXiv:2010.07168). So a metal's formation energy can be about 0.1 eV too high for each Sn atom, as our fit to measured intermetallics also finds, with a wide scatter. That changes its energy above the hull only where elemental Sn is a competing phase."], "values": {"formation_energy_eV_per_atom": -0.579, "energy_above_hull_meV_per_atom": 0, "cohesive_energy_eV_per_atom": 5.7, "band_gap_eV": 0.0, "states_at_fermi_level_per_eV_per_atom": 0.41, "unenhanced_sommerfeld_coefficient_mJ_per_K2_per_mol_of_atoms": 0.96, "density_g_per_cm3": 17.61, "volume_Å3_per_atom": 16.16, "magnetic_order": "none", "formation_energy_with_spin_orbit_eV_per_atom": -0.541, "band_gap_with_spin_orbit_eV": 0.0, "states_at_fermi_level_with_spin_orbit_per_eV_per_atom": 0.42, "dimensions_of_bonding": 3, "is_polar": false, "nearest_neighbours_Å": {"Pt–Pt": 2.81, "Sc–Pt": 2.81, "Pt–Sn": 2.84}, "neighbours": {"Sc": "12 Pt (8 at 2.81 and 4 at 2.84 Å) [cuboctahedron]", "Pt1": "8 Pt at 2.81 Å and 4 Sc at 2.84 Å [cuboctahedron]", "Pt2, Pt3 and Pt5": "4 Sn at 2.84 to 2.87 Å and 8 Pt at 2.84 to 2.87 Å [cuboctahedron]", "Pt4": "2 Sc at 2.81 Å, 8 Pt (2 at 2.81, 4 at 2.84 and 2 at 2.87 Å) and 2 Sn at 2.84 Å [cuboctahedron]", "Sn1 and Sn2": "12 Pt at 2.84 to 2.87 Å [cuboctahedron]"}, "shortest_distances_of_other_pairs_Å": {"Sc–Sn": 3.97}, "lowest_mixture_of_other_formulas": [{"formula": "Pt3Sn", "space_group": "Pm-3m", "share_of_atoms": 0.5, "formation_energy_eV_per_atom": -0.393, "structure_is_from": "the Materials Project"}, {"formula": "ScPt6Sn", "space_group": "P4/mmm", "share_of_atoms": 0.5, "formation_energy_eV_per_atom": -0.766, "structure_is_from": "Alexandria"}], "energy_above_that_mixture_meV_per_atom": 0}, "structure": {"cell": {"a": 4.01, "c": 16.08}, "sites": [["Sc", "1a", 0, 0, 0], ["Pt", "1c", 0.5, 0.5, 0], ["Pt", "1d", 0.5, 0.5, 0.5], ["Pt", "2h", 0.5, 0.5, 0.2496], ["Pt", "4i", 0, 0.5, 0.1221], ["Pt", "4i", 0, 0.5, 0.3744], ["Sn", "1b", 0, 0, 0.5], ["Sn", "2g", 0, 0, 0.2468]], "relaxed_in": "r²SCAN", "before_relaxation": {"source": "a guess, made by putting other elements into another crystal's structure, and relaxing or resizing it with learned potentials", "space_group": "P4/mmm", "cell": {"a": 4.01, "c": 16.04}, "sites": [["Sc", "1a", 0, 0, 0], ["Pt", "1c", 0.5, 0.5, 0], ["Pt", "1d", 0.5, 0.5, 0.5], ["Pt", "2h", 0.5, 0.5, 0.2485], ["Pt", "4i", 0, 0.5, 0.1232], ["Pt", "4i", 0, 0.5, 0.3743], ["Sn", "1b", 0, 0, 0.5], ["Sn", "2g", 0, 0, 0.2495]]}}, "notes_on_the_results": {"notes": ["The relaxed crystal is itself among the listed phases, one built by analogy with a form of ScPd₁₂Sn₃.", "No lower state came from starting with parallel spins."]}, "run_times": {"relaxation_and_ground_state": ["The learned potential PET-MAD, first guess at the structure, which DFT may not use (16 atoms): 14 s on 4 vCPUs (AMD EPYC).", "Our DFT code, r²SCAN single point, 4 runs (16 atoms): from 27 s (144 k-points, light settings) to 54 s (144 k-points, spin-polarised, light settings) on 4 vCPUs (Intel Xeon), summing to 2.6 min.", "Our DFT code, r²SCAN single point (16 atoms, 864 k-points): 20 s on 16 vCPUs (AMD EPYC).", "Our DFT code, r²SCAN relaxation (16 atoms, 243 k-points, 5 steps): 29 s on 16 vCPUs (Intel Xeon).", "Our DFT code, r²SCAN single point with band energies (16 atoms, 196 k-points, bands at 103 k-points): 13 s on 16 vCPUs (AMD EPYC).", "Our DFT code, r²SCAN single point with density of states (16 atoms, 98 k-points, 784-point k-mesh for the density of states): 10 s on 16 vCPUs (AMD EPYC).", "Our DFT code, r²SCAN+SOC single point with density of states (16 atoms, 98 k-points, 784-point k-mesh for the density of states): 69 s on 16 vCPUs (AMD EPYC).", "Together these used 49 vCPU-minutes."]}}